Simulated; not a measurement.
{"formula": "V4GaAl", "space_group": "P4/mmm", "property": "magnetic moments under pressure", "method": {"name": "r²SCAN, from cells of slightly less and more volume with the shape and atoms relaxed, at 0 K", "program": "dft", "known_error": "In our tests of r²SCAN on three strongly magnetic metals, the net moment's fall with pressure was within 12% of the measured one in two of them, but three times too small in YFe₂, and in 29 crystals whose d ln m/d ln V was 1 or more, another meta-GGA found no magnetic order in half, and typically differed by a factor of two in the rest."}, "caution": "Some of these results are doubtful; see the notes after them.", "structure": {"cell": {"a": 3.138, "c": 8.552}, "sites": [["V", "2g", 0, 0, 0.319], ["V", "2h", 0.5, 0.5, 0.175], ["Ga", "1a", 0, 0, 0], ["Al", "1d", 0.5, 0.5, 0.5]], "relaxed_in": "r²SCAN", "starting_structure": "a calculated one from the Open Quantum Materials Database"}, "values": {"log_moment_slope_with_log_volume": 11.6, "hydrostatic_bulk_modulus_GPa": 109}, "ground_state": {"method": "r²SCAN", "program": "dft", "energy_above_hull_meV_per_atom": 65, "magnetic_order": "antiferromagnetic"}, "notes_on_the_results": {"notes": ["With 2% less and more volume (steps of 0.02 in ln V), and the shape and atoms relaxed, in the same magnetic order, the pressure changes by +2.39 and −1.99 GPa, which is a bulk modulus of 109 GPa. Each 1% of volume changes a by 0.39% and c by 0.23%.", "The integral of the spin density's size, which is 0.74 μB per atom, changes by −24.09% when squeezed and by +22.31% when stretched, so d ln m/d ln V is 11.60.", "Its elastic constants didn't settle whether the structure is mechanically stable, and these results are for it with its symmetry kept.", "The remaining notes are on the crystal's structure and ground state.", "DFT often gives a metal weak moments that the real one lacks, so this one's may not be real."]}, "run_times": {"this_property": ["r²SCAN relaxation in a fixed cell, 9 runs (6 atoms, 968 k-points, spin-polarised): from 23 s (3 steps) to 64 s (4 steps) on 16 vCPUs, summing to 4.8 min."]}}